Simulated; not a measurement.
{"formula": "TiRh5Ga2", "space_group": "I4/mmm", "property": "electric field gradients and quadrupole couplings", "method": {"name": "r²SCAN", "program": "dft", "known_error": "In our tests on 74 crystals, 83 quadrupole couplings of various elements lay typically 10% from the measured ones, and within 25% four times in five, though small ones can be far off."}, "notes": ["The gradients are for atoms at rest. Vzz is the tensor's principal value of largest size. A coupling is the size of eQVzz/h, for the isotope's tabulated quadrupole moment Q (Stone, IAEA, INDC(NDS)-0833, 2021). A site's number counts its element's sites in the structure's order."], "caution": "Some of these results are doubtful; see the notes after them.", "structure": {"cell": {"a": 4.014, "c": 13.695}, "sites": [["Ti", "2a", 0, 0, 0], ["Rh", "2b", 0, 0, 0.5], ["Rh", "8g", 0, 0.5, 0.1333], ["Ga", "4e", 0, 0, 0.2501]], "relaxed_in": "r²SCAN", "starting_structure": "a calculated one from the Alexandria database"}, "values": {"sites": {"Ti": {"Vzz_1e21_V_per_m2": -0.43, "asymmetry": 0.0, "isotope": "49Ti", "quadrupole_coupling_size_MHz": 2.55, "highest_NQR_line_MHz": 0.546}, "Rh1": {"Vzz_1e21_V_per_m2": -3.53, "asymmetry": 0.0}, "Rh2": {"Vzz_1e21_V_per_m2": -3.62, "asymmetry": 0.74}, "Ga": {"Vzz_1e21_V_per_m2": -3.11, "asymmetry": 0.0, "Vzz_axis": "along c", "isotope": "69Ga", "quadrupole_coupling_size_MHz": 12.9, "highest_NQR_line_MHz": 6.43}}}, "ground_state": {"method": "r²SCAN", "program": "dft", "energy_above_hull_meV_per_atom": 31, "magnetic_order": "none"}, "notes_on_the_results": {"notes": ["By Löwdin's projections, Ga's p orbital along the axis of Vzz holds 0.85 electrons, and the two across it 0.72 each on average. These counts move charge from anions to cations, so they compare only between sites with like neighbours, and to about 0.03 electron. In our tests an imbalance of under 0.2 electron followed the gradient poorly.", "At Ti, Rh1 and Rh2, a coarser mesh of k-points may change the gradient by up to a quarter, or by 0.04 × 10²¹ V/m² where it is small."]}, "run_times": {"this_property": ["r²SCAN single point with electric field gradients (8 atoms, 3,888 k-points): 16 s on 16 vCPUs (AMD EPYC).", "r²SCAN single point with electric field gradients (8 atoms, 1,728 k-points): 36 s on 4 vCPUs (AMD EPYC).", "r²SCAN single point (8 atoms, 800 k-points): 20 s on 4 vCPUs (AMD EPYC).", "Together these used 8.0 vCPU-minutes."]}}